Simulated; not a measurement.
{"formula": "NaInPu2Cl8", "space_group": "P2/m", "property": "Bader charges", "method": {"name": "r²SCAN+U (U = 1 eV on Pu), with Bader's analysis of the density", "program": "our DFT code", "known_error": "In our tests on over 100 crystals, our DFT code's and VASP's mean charges of an element differed by 0.01 e in the median, and by about 0.3 e at most, in perchlorates, where our DFT code's match a calculation with all the electrons."}, "notes": ["A Bader charge is not an oxidation state: in a salt it's usually smaller, and in an alloy it also counts how the atoms share the space.", "Our own script averages the atoms' charges, and gives any maximum of the density on a bond between two like atoms of a non-metal or metalloid to those atoms.", "The values leave out spin–orbit coupling.", "The remaining notes are on the crystal's structure and ground state.", "r²SCAN+U can choose the wrong magnetic order, or give one to a crystal that really has none."], "caution": "The crystal's structure or ground state is in some doubt; see the notes after the results.", "structure": {"cell": {"a": 6.621, "b": 8.658, "c": 6.649, "beta": 93.62}, "sites": [["Na", "1a", 0, 0, 0], ["In", "1b", 0, 0.5, 0], ["Pu", "2l", 0.5, 0.2446, 0.5], ["Cl", "2m", 0.2797, 0, 0.6483], ["Cl", "2n", 0.2826, 0.5, 0.6264], ["Cl", "4o", 0.2552, 0.2277, 0.1649]], "relaxed_in": "r²SCAN+U (U = 1 eV on Pu)", "starting_structure": "a calculated one from the Alexandria database"}, "values": {"mean_charges_e": {"Na": 0.9, "In": 0.83, "Pu": 2.08, "Cl": -0.73}, "mean_basin_volumes_Å3": {"Na": 10.0, "In": 30.6, "Pu": 21.1, "Cl": 35.8}}, "ground_state": {"method": "r²SCAN+U", "program": "our DFT code", "energy_above_hull_meV_per_atom": 61, "magnetic_order": "antiferromagnetic"}, "notes_on_the_results": {"notes": ["The basins leave out 3% of the cell, where the density is under 0.001 electrons per bohr³.", "The remaining notes are on the crystal's structure and ground state.", "The ground state's moments on plutonium are the spins alone, without the orbital moments that spin–orbit coupling brings. The real moments on plutonium, and their order, may be quite different, or they may vanish."]}, "run_times": {"this_property": ["Our DFT code, r²SCAN+U single point with Bader charges (12 atoms, 96 k-points, spin-polarised): 53 s on 16 vCPUs (Intel Xeon)."]}}